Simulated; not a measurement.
{"formula": "Li2PtO3", "space_group": "C2/m", "property": "Seebeck coefficient against doping and temperature", "of": {"carriers": "electrons"}, "method": {"name": "Boltzmann equation at a constant relaxation time, on HSE06's bands with spin–orbit coupling, as our own script fitted them to its levels and r²SCAN's", "program": "The DFT code and BoltzTraP2 26.3.1", "known_error": "In our only tests with gaps over 1 eV in r²SCAN, on three oxides and TiCoSb, whose gaps reach 2.2 eV, it fell short of all 14 measured coefficients, typically by a third."}, "notes": ["BoltzTraP2 interpolated the bands from 187 k-points that symmetry leaves distinct, and misses further points near the edges by about 1 meV.", "Each mass is that of one parabolic band with as many electrons and the same conductivity or Seebeck coefficient.", "The values without an axis are for grains of all orientations side by side. In so low a symmetry the axes are the conductivity's principal ones, which are found anew at each doping and temperature.", "While one sign of carrier conducts, the coefficient depends on how the relaxation time changes with energy, and not on its length. The second set of values has scattering in proportion to the density of states, which in doped crystals missed measurements by more, nearly always falling short, and sometimes had the wrong sign.", "Doping only moves the Fermi level in the static crystal's bands, which is crude at 10²¹ per cm³. Phonon drag and polarons are left out, and whether the crystal can be so doped or so heated isn't calculated.", "The remaining notes are on the crystal's structure and ground state.", "In our tests on compounds of Rh, Ir, Pd, Pt or Au with oxygen or a halogen, the gap in r²SCAN was typically 30 to 50% narrower than HSE06's, which may itself be too wide."], "caution": "Some of these results are doubtful; see the notes after them.", "values": {"net_doping_per_cm3": [1e+18, 1e+19, 1e+20, 1e+21], "seebeck_coefficient_microvolt_per_K": {"300 K": [-601, -403, -212, -74], "600 K": [-704, -506, -311, -145], "900 K": [-771, -572, -376, -194]}, "seebeck_coefficient_with_scattering_by_density_of_states_microvolt_per_K": {"300 K": [-546, -349, -163, -9], "600 K": [-633, -435, -240, -63], "900 K": [-691, -493, -296, -111]}, "seebeck_coefficient_by_axis_microvolt_per_K": {"best conducting": {"300 K": [-601, -404, -211, -66], "600 K": [-696, -498, -303, -134], "900 K": [-761, -562, -366, -184]}, "second": {"300 K": [-607, -410, -218, -77], "600 K": [-706, -507, -312, -139], "900 K": [-764, -566, -369, -183]}, "third": {"300 K": [-585, -387, -199, -98], "600 K": [-726, -528, -337, -188], "900 K": [-811, -613, -417, -236]}}, "conductivity_over_relaxation_time_1e18_per_ohm_m_s": {"300 K": [0.018, 0.18, 1.8, 14], "600 K": [0.014, 0.14, 1.4, 12], "900 K": [0.011, 0.11, 1.1, 9.5]}, "conductivity_over_relaxation_time_by_axis_1e18_per_ohm_m_s": {"best conducting": {"300 K": [0.027, 0.27, 2.6, 19], "600 K": [0.021, 0.21, 2.0, 16], "900 K": [0.015, 0.15, 1.5, 13]}, "second": {"300 K": [0.02, 0.2, 1.9, 16], "600 K": [0.016, 0.16, 1.6, 13], "900 K": [0.012, 0.12, 1.2, 10]}, "third": {"300 K": [0.0081, 0.081, 0.75, 5.4], "600 K": [0.0063, 0.063, 0.62, 5.6], "900 K": [0.0057, 0.057, 0.57, 5.4]}}, "fermi_level_above_the_conduction_band_bottom_eV": {"300 K": [-0.12, -0.06, 0.01, 0.13], "600 K": [-0.3, -0.18, -0.06, 0.1], "900 K": [-0.51, -0.33, -0.15, 0.05]}, "conductivity_mass_in_electron_masses": {"300 K": [1.5, 1.5, 1.6, 2.1], "600 K": [2.0, 2.0, 2.0, 2.4], "900 K": [2.6, 2.6, 2.6, 3.0]}, "seebeck_mass_in_electron_masses": {"300 K": [2.3, 2.3, 2.3, 2.6], "600 K": [2.6, 2.6, 2.6, 2.9], "900 K": [2.9, 2.9, 2.9, 3.0]}, "highest_power_factor_over_relaxation_time_1e10_W_per_m_K2_s": {"300 K": 8.8, "600 K": 24, "900 K": 36}, "doping_at_that_power_factor_per_cm3": {"300 K": 2e+20, "600 K": 1e+21, "900 K": 1e+21}, "seebeck_coefficient_at_that_power_factor_microvolt_per_K": {"300 K": -149, "600 K": -145, "900 K": -194}, "gap_of_these_bands_eV": 3.72}, "structure": {"cell": {"a": 5.195, "b": 8.986, "c": 5.071, "beta": 110}, "sites": [["Li", "2a", 0, 0, 0], ["Li", "2d", 0, 0.5, 0.5], ["Li", "4g", 0, 0.3372, 0], ["Pt", "4h", 0, 0.1667, 0.5], ["O", "4i", 0.2319, 0, 0.7357], ["O", "8j", 0.249, 0.1735, 0.2668]], "relaxed_in": "r²SCAN", "starting_structure": "a calculated one from the Open Quantum Materials Database"}, "ground_state": {"method": "r²SCAN", "program": "dft", "energy_above_hull_meV_per_atom": 0, "magnetic_order": "none"}, "notes_on_the_results": {"notes": ["The bands are r²SCAN's, corrected by a fit to HSE06's own levels at 61 k-points. Near the edges the fit misses a point that is left out of it by about 3 meV, on average.", "The bands have a gap of 3.72 eV, against a gap of 2.37 eV in r²SCAN with spin–orbit coupling.", "Within 0.3 eV of their bottom, the conduction bands have minima at a point near k = (0.15, 0.99, 0.37) (2 valleys). Here k is in the reciprocal axes of the conventional cell. Valleys with a barrier of under 15 meV between them count as one.", "The highest power factor is sought among the dopings of 10¹⁷ to 10²¹ per cm³ that give the coefficient the carriers' own sign, and leave the Fermi level within 0.5 eV of the gap. At 600 and 900 K it is still rising at one of those limits."]}, "run_times": {"this_property": ["r²SCAN+SOC single point with band energies, 4 runs (12 atoms, 100 k-points): from 8 s (bands at 15 k-points) to 22 s (bands at 116 k-points) on 16 vCPUs (AMD EPYC), summing to 50 s.", "Gaussian-process model of a hybrid's correction to the bands, 3 runs: 1 to 2 s each on 4 vCPUs (Intel Xeon), summing to 4 s.", "HSE06+SOC single point with band energies, 2 runs (12 atoms, 36 k-points, light settings): 36 s (bands at 20 k-points) and 37 s (bands at 26 k-points) on 16 vCPUs (AMD EPYC).", "BoltzTraP2, band interpolation and Boltzmann transport (12 atoms, 9 bands, 187 irreducible k-points): 8 s on 4 vCPUs (Intel Xeon).", "BoltzTraP2, band interpolation and search for valleys (12 atoms, 9 bands, 187 irreducible k-points): 2 s on 4 vCPUs (Intel Xeon).", "Together these used 34 vCPU-minutes."]}}